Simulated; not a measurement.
{"formula": "Rb2SnCl6", "space_group": "Fm-3m", "property": "Bader charges", "method": {"name": "r²SCAN+rVV10, with Bader's analysis of the density", "program": "our DFT code", "known_error": "In our tests on over 100 crystals, our DFT code's and VASP's mean charges of an element differed by 0.01 e in the median, and by about 0.3 e at most, in perchlorates, where our DFT code's match a calculation with all the electrons."}, "notes": ["A Bader charge is not an oxidation state: in a salt it's usually smaller, and in an alloy it also counts how the atoms share the space.", "Our own script averages the atoms' charges, and gives any maximum of the density on a bond between two like atoms of a non-metal or metalloid to those atoms.", "The values leave out spin–orbit coupling.", "The remaining notes are on the crystal's structure and ground state.", "The gap of a halide in r²SCAN+rVV10 is typically 25 to 35% too narrow, by our tests."], "structure": {"cell": {"a": 10.018}, "sites": [["Rb", "8c", 0.25, 0.25, 0.25], ["Sn", "4a", 0, 0, 0], ["Cl", "24e", 0.2438, 0, 0]], "relaxed_in": "r²SCAN+rVV10", "starting_structure": "a measured one from the Crystallography Open Database"}, "values": {"mean_charges_e": {"Rb": 0.88, "Sn": 2.13, "Cl": -0.65}, "mean_basin_volumes_Å3": {"Rb": 27.4, "Sn": 12.2, "Cl": 30.7}}, "ground_state": {"method": "r²SCAN+rVV10", "program": "our DFT code", "energy_above_hull_meV_per_atom": 0, "magnetic_order": "none"}, "run_times": {"this_property": ["Our DFT code, r²SCAN+rVV10 single point with Bader charges (9 atoms, 6×6×6 k-mesh): 13 s on 4 vCPUs (AMD EPYC)."]}}